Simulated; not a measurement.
{"formula": "Mg4Au5Ge", "space_group": "P4/mmm", "property": "electric field gradients and quadrupole couplings", "method": {"name": "r²SCAN", "program": "dft", "known_error": "These runs use's own PAW data, which differ from the ground state's."}, "notes": ["The gradients are for atoms at rest. Vzz is the tensor's principal value of largest size. A coupling is the size of eQVzz/h, for the isotope's tabulated quadrupole moment Q (Stone, IAEA, INDC(NDS)-0833, 2021). A site's number counts its element's sites in the structure's order.", "Spin–orbit coupling is left out, which can move the gradients at and beside Au. In our tests it moved some heavy elements' by next to nothing, and Bi's in Bi₂Se₃ by over half."], "caution": "Some of these results are doubtful; see the notes after them.", "structure": {"cell": {"a": 3.34, "c": 15.803}, "sites": [["Mg", "2g", 0, 0, 0.1002], ["Mg", "2g", 0, 0, 0.3013], ["Au", "1c", 0.5, 0.5, 0], ["Au", "2h", 0.5, 0.5, 0.201], ["Au", "2h", 0.5, 0.5, 0.3977], ["Ge", "1b", 0, 0, 0.5]], "relaxed_in": "r²SCAN", "starting_structure": "a calculated one from the Alexandria database"}, "values": {"sites": {"Mg1": {"Vzz_1e21_V_per_m2": -0.11, "asymmetry": 0.0, "isotope": "25Mg", "quadrupole_coupling_size_MHz": 0.543, "highest_NQR_line_MHz": 0.163}, "Mg2": {"Vzz_1e21_V_per_m2": 0.33, "asymmetry": 0.0, "isotope": "25Mg", "quadrupole_coupling_size_MHz": 1.57, "highest_NQR_line_MHz": 0.472}, "Au1": {"Vzz_1e21_V_per_m2": -3.18, "asymmetry": 0.0, "Vzz_axis": "along c (towards a neighbouring Au)", "isotope": "197Au", "quadrupole_coupling_size_MHz": 42.0, "highest_NQR_line_MHz": 21.0}, "Au2": {"Vzz_1e21_V_per_m2": -5.14, "asymmetry": 0.0, "Vzz_axis": "along c (towards a neighbouring Au)", "isotope": "197Au", "quadrupole_coupling_size_MHz": 68.0, "highest_NQR_line_MHz": 34.0}, "Au3": {"Vzz_1e21_V_per_m2": -6.37, "asymmetry": 0.0, "Vzz_axis": "along c (towards a neighbouring Au)", "isotope": "197Au", "quadrupole_coupling_size_MHz": 84.2, "highest_NQR_line_MHz": 42.1}, "Ge": {"Vzz_1e21_V_per_m2": -3.46, "asymmetry": 0.0, "isotope": "73Ge", "quadrupole_coupling_size_MHz": 16.4, "highest_NQR_line_MHz": 2.74}}}, "ground_state": {"method": "r²SCAN", "program": "dft", "energy_above_hull_meV_per_atom": 70, "magnetic_order": "none"}, "notes_on_the_results": {"notes": ["By Löwdin's projections in the DFT code, Au1's d orbitals hold 9.83 electrons, and dxy + dx²−y² − (dxz + dyz)/2 − dz² is 0.00, with z along the axis of Vzz; Au2's d orbitals hold 9.83 electrons, and dxy + dx²−y² − (dxz + dyz)/2 − dz² is +0.01, with z along the axis of Vzz; Au3's d orbitals hold 9.73 electrons, and dxy + dx²−y² − (dxz + dyz)/2 − dz² is 0.00, with z along the axis of Vzz. These counts move charge from anions to cations, so they compare only between sites with like neighbours, and to about 0.03 electron. A positive imbalance makes Vzz more positive, but uneven p orbitals, which aren't counted, often outweigh it.", "The gradient at Au1, Au2 and Au3 is less sure than the known error says. Those of linear gold(I) were 11 to 38% too small, and those of square-planar gold(III) up to 1.9 mm/s off, most of all where the measured one is near zero.", "At Mg1, Mg2 and Ge, a coarser mesh of k-points may change the gradient by up to a quarter, or by 0.04 × 10²¹ V/m² where it is small."]}, "run_times": {"this_property": ["r²SCAN single point with electric field gradients (10 atoms, 2,312 k-points): 2.7 min on 4 vCPUs (Intel Xeon).", "r²SCAN single point with electric field gradients on a coarser k-mesh as a check (10 atoms, 1,024 k-points): 61 s on 4 vCPUs (Intel Xeon).", "r²SCAN single point (10 atoms, 484 k-points): 23 s on 4 vCPUs (AMD EPYC).", "Together these used 16 vCPU-minutes."]}}